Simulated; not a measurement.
{"formula": "Cs2HgUCl6", "space_group": "P2_1/m", "property": "magnetic ground state among collinear orders", "method": {"name": "r²SCAN+rVV10", "program": "dft", "known_error": "On compounds of Ce, Yb and the actinides in our tests, it told rightly whether a magnet has a net moment or is an antiferromagnet in 29 of 41, and gave moments to 30 of 43 that have no magnetic order. Its competing phases and elements may have used any of our builds. Put on one zero, their energies agreed within 0.13 meV per atom in nine of ten, but about one magnetic run in fifty ended in another state."}, "notes": ["The moments are spins alone, and a site's is that within a sphere whose radius is about 0.4 of its atom's shortest bond.", "The values with spin–orbit coupling rest on a further run, with no atom moved and the spins started along c. All the others leave it out. A small change in an actinide's spin doesn't show that the coupling matters little.", "The moments on uranium are the spins alone, without the orbital moment, which opposes the spin and is usually as large or larger. The real moments on uranium, and their order, may be quite different, or they may vanish.", "r²SCAN puts the filled 5f levels of uranium too high and the empty ones too low, so the real gap may be much wider than r²SCAN's, as it was by 1.5 to 2 eV in our tests of three dioxides.", "With spin–orbit coupling a gap in r²SCAN+rVV10 is usually too narrow, so it needn't be nearer the real one than the gap without."], "caution": "Some of these results are doubtful; see the notes after them.", "structure": {"cell": {"a": 8.955, "b": 7.288, "c": 11.357, "beta": 105.99}, "sites": [["Cs", "2e", 0.2007, 0.25, 0.0582], ["Cs", "2e", 0.2337, 0.25, 0.5489], ["Hg", "2e", 0.6305, 0.25, 0.1644], ["U", "2e", 0.8032, 0.25, 0.7041], ["Cl", "2e", 0.8037, 0.25, 0.9364], ["Cl", "2e", 0.8195, 0.25, 0.4768], ["Cl", "4f", 0.0238, 0.0009, 0.7568], ["Cl", "4f", 0.4089, 0.0057, 0.3359]], "relaxed_in": "r²SCAN+rVV10", "starting_structure": "a calculated one from the Alexandria database"}, "values": {"magnetic_order": "ferromagnetic", "kind_of_order_is_decided_in_this_method": false, "net_moment_μB_per_formula_unit": 2.0, "magnetisation_T": 0.065, "site_moments_μB": {"U": 1.87}, "with_spin_orbit": {"sizes_of_spin_moments_μB": {"U": 1.75}, "net_spin_moment_μB_per_formula_unit": 1.89}, "without_it_on_the_same_k_points": {"sizes_of_spin_moments_μB": {"U": 1.87}, "net_spin_moment_μB_per_formula_unit": 2.0}, "list_of_orders": [{"order": "spins opposed in none of the U–U pairs at 7.10 Å, all at 7.50 Å and none at 7.60 Å", "energy_meV_per_magnetic_atom": -0.3}, {"order": "spins opposed in none of the U–U pairs at 7.10 Å, all at 7.50 Å and all at 7.60 Å", "energy_meV_per_magnetic_atom": -0.2}, {"order": "spins opposed in none of the U–U pairs at 7.10 Å, none at 7.50 Å and all at 7.60 Å", "energy_meV_per_magnetic_atom": -0.1}, {"order": "spins opposed in all of the U–U pairs at 7.10 Å, none at 7.50 Å and all at 7.60 Å", "energy_meV_per_magnetic_atom": -0.1}, {"order": "parallel spins", "energy_meV_per_magnetic_atom": 0}]}, "ground_state": {"method": "r²SCAN+rVV10", "program": "dft", "energy_above_hull_meV_per_atom": 82}, "notes_on_the_results": {"notes": ["By their coarse meshes of k-points, the list's energies can be several meV off.", "The crystal's relaxation began in space group Pmmn with 20 atoms in the primitive cell, and didn't keep that symmetry.", "A partly filled 5f shell has several states in r²SCAN, and a calculation can end in one that is up to 0.1 eV per atom above the lowest, with another gap and another ranking of the magnetic orders. An order of the 5f electrons can distort a crystal far more here than it really does: in our tests it strained a cubic one by 3.5%. In our tests against measurement, r²SCAN bound uranium's fluorides and chlorides too strongly, by 0.06 to 0.24 eV per atom, and most at its highest valences.", "The magnetic order is undecided, since the lowest states are too close to rank with confidence. One of them has opposed spins and no net moment, and the values are for another. The spins lie 7.1 Å or more apart and hardly couple, so they would be paramagnetic at all but the lowest temperatures.", "This is the lowest state found from 26 collinear starts. The list's distances and energies, per U, are from rougher runs with fewer k-points, on one structure close to the final one. In the rougher runs, an opposed order at 0.0 meV per U has a gap in r²SCAN+rVV10 that is 0.07 eV wider than parallel spins'. With the full k-points, and relaxed, the order that promised the most (at −0.3 in the rougher runs) lies 0.1 meV per U above this state. The list leaves out further states, from 0.0 up.", "The states in the list of orders may have different fillings of the f orbitals, and much of their differences in energy may not be a coupling of the spins.", "Parallel spins gain 390 meV per U by a distortion that changes the crystal's symmetry, to which an opposed order led. Much of that gain may come from another filling of the f orbitals, and not from the atoms' moves."]}}